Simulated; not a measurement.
{"formula": "In2Se3", "space_group": "P-3m1", "property": "Raman spectrum", "method": {"name": "harmonic modes at Γ, from force constants by displacements in r²SCAN+rVV10, and Born charges and Raman tensors by perturbation theory in r²SCAN, with Placzek's formula for a powder's areas at 532 nm and 300 K, off resonance", "program": "The DFT code, with our own scripts for the modes, their symmetries and their areas", "known_error": "In our tests on 40 insulators, half of 110 measured Raman lines were met within 1.4%, and nine in ten within 7%; none of those crystals had an imaginary mode at Γ."}, "notes": ["Strongest means of largest area. Widths aren't calculated, and a narrow line may stand taller.", "The remaining notes are on the crystal's structure and ground state.", "A real form can lie above another if it is made at high pressure or temperature. DFT can also misrank two forms, as r²SCAN puts rutile above anatase, and hcp Co above bcc."], "caution": "Some of these results are doubtful; see the notes after them.", "structure": {"cell": {"a": 3.955, "c": 9.548}, "sites": [["In", "2d", "1/3", "2/3", 0.1947], ["Se", "1a", 0, 0, 0], ["Se", "2d", "1/3", "2/3", 0.6661]], "relaxed_in": "r²SCAN+rVV10", "starting_structure": "a calculated one from the Materials Project"}, "values": {"lines_allowed_by_symmetry": 4, "strongest_line_cm-1": null, "strongest_line_percent_of_area": null, "strongest_line_efficiency_1e-9_per_cm_per_sr": null, "total_efficiency_1e-9_per_cm_per_sr": null, "lines": [{"frequency_cm-1": 40, "symmetry": "Eg", "area_percent_of_strongest": null, "kinetic_energy_and_motion": "In 59%, Se 41%"}, {"frequency_cm-1": 94, "symmetry": "A1g", "area_percent_of_strongest": null, "kinetic_energy_and_motion": "In 51%, Se 49%"}, {"frequency_cm-1": 171, "symmetry": "Eg", "area_percent_of_strongest": null, "kinetic_energy_and_motion": "Se 59%, In 41%; stretches In–Se"}, {"frequency_cm-1": 210, "symmetry": "A1g", "area_percent_of_strongest": null, "kinetic_energy_and_motion": "Se 51%, In 49%"}], "optical_modes_by_where_symmetry_allows_them": {"Raman": "2A1g + 2Eg", "infrared": "2A2u + 2Eu"}, "mean_electronic_permittivity": 8.85}, "measured": ["Measured on In2Se3 (phase not stated): electronic permittivity 9.53."], "ground_state": {"method": "r²SCAN+rVV10", "program": "dft", "energy_above_hull_meV_per_atom": 20, "magnetic_order": "none"}, "notes_on_the_results": {"notes": ["In r²SCAN+rVV10 the crystal has almost no gap, so any laser would be in resonance. So the lines' areas are unsettled, and nothing that rests on them counts as a value.", "Its lines under 50 cm⁻¹ aren't counted among the strongest, in the shares or in the efficiencies. They lie close to the laser's own line, and their areas go nearly as the inverse square of an unsure frequency. As calculated, and in percent of the strongest line above 50 cm⁻¹, the area is 19 at 40 cm⁻¹.", "By the unsettled areas, the line of largest area above 50 cm⁻¹, at 94 cm⁻¹ and of symmetry A1g, has an efficiency of 10137 × 10⁻⁹ per cm and steradian, and 65% of the area of all the lines above 50 cm⁻¹. Together, they have 15618 in the same unit.", "The Raman tensors hadn't quite settled with the k-points and the real-space grids. The DFT code bounds their error by 23% of the largest entry, and a strength goes as their square.", "With a least direct gap of only 0.83 eV in r²SCAN+rVV10, the Raman strengths are rough, and in our test a gap of 1.2 eV gave ZnO the wrong strongest line. They grow fast as a gap narrows, so any error in the gap shows in them, and a laser of 2.33 eV that is near the real gap, or above it, gives other strengths, by resonance.", "An imaginary frequency means that in r²SCAN+rVV10 the crystal would distort along that vibration. Moving the atoms along the vibration at 75i cm⁻¹ would lower the space group to Cm or C2, or further, depending on how its components are combined.", "An imaginary mode, Eu at 75i cm⁻¹, isn't Raman-active, and so isn't among the lines.", "Its harmonic spectrum, by frozen waves, has a mode of 75i cm⁻¹ at A, so the crystal may distort at 0 K, and all of this is for the undistorted structure.", "The remaining notes are on the crystal's structure and ground state.", "The crystal lies 20 meV per atom above another structure of this formula, one built by analogy with a form of In₂S₃, in space group I4_1/amd.", "In r²SCAN+rVV10, a gap as narrow as this crystal's is often half the real one, or less."]}, "run_times": {"this_property": ["r²SCAN+rVV10 finite-difference Γ-point phonons with their ground state (5 atoms, 243 k-points): 61 s on 16 vCPUs (AMD EPYC).", "r²SCAN DFPT permittivity and Born charges with their ground state (5 atoms, 243 k-points, 1,176-point k-mesh for the field's response in a reduced basis): 3.1 min on 16 vCPUs (Intel Xeon).", "r²SCAN DFPT Raman tensors and χ⁽²⁾ with their ground state, 2 runs (5 atoms, 1,176-point k-mesh for the field's response in a reduced basis): 23 min (256 k-points) and 45 min (108 k-points) on 16 vCPUs (AMD EPYC).", "Together these used 19 vCPU-hours."]}}